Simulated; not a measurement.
{"series": "H₂ splitting across Zr–O in amorphous films", "what_changes": "the film", "about": "These values are gathered from the members' own records, and the series may have further members that aren't given here. A pair of members is compared in the methods that have both. The methods disagree on it if two put it in opposite orders, each by more than any stated margin, and it's otherwise too close to tell if one is within that margin. Signs are counted likewise. A percentage is null where the mean size is within the margin. Agreement between methods doesn't show that they're right.", "quantities": [{"quantity": "the lowest top over the free gas, in eV", "methods_and_checks": ["Plane-wave PAW DFT in VASP 6.6.1, at Γ, in periodic amorphous cells with no surface, which a learned potential quenched or annealed and DFT relaxed. The learned potential PET-MAD searched the bonds, and r²SCAN+rVV10 repeated a few. The other methods are single points at its structures. A molecule H–Y splits across a bond M–X, to give M–Y and X–H. It reacts, with no second one to help it, and energies have no zero-point term. A top is a path's highest saddle, and its barrier counts from the lowest minimum found before it, inside the film. A lowest value is among the few bonds that DFT repeated, and a typical one is a mean over about three near the potential's median. Energies over the free gas include the strain of making room in a cell of fixed volume, which a surface would spare, and which can outweigh the bonds' own energies in a dense film or for a large molecule. At a metal, Y usually ends among several cations, of which M is only one and needn't be the nearest, so a film's different bonds can give much the same products. In a silicate X may have no second Si, so that the reaction there cuts no bridge between two Si. These reactions missed our thin check against measurements: the lowest energies of reaction were about 1.1 eV (530%) too low, the measured ones lay between our lowest and typical ones, and one of three orders was wrong. In small molecules all four functionals put such tops about 0.2 eV (15%) under CCSD(T)'s, so their agreement doesn't bound the error. A typical value is also unsure by about 0.2 eV (11 to 27%), from the choice of bonds. In films with a metal, a harder search moved values by up to 0.4 eV (about half their size), and a large molecule's typical ones by far more."], "members": [{"member": "amorphous ZrO₂", "note": "M and X stay bonded. The path's own end is only 0.05 eV under its top, so the way on to the products' lowest form may pass higher.", "r²SCAN+rVV10": 0.85, "r²SCAN": 0.99, "rev-vdW-DF2": 0.92, "PBE0-D3(BJ)": 0.85}, {"member": "amorphous Zr₂Al₂O₇", "r²SCAN+rVV10": 1.02, "r²SCAN": 1.15, "rev-vdW-DF2": 1.11, "PBE0-D3(BJ)": 0.92}], "agreement": {"margin": 0.1, "all methods": {"on_each_member's_sign": {"agree": 2, "disagree": 0}, "on_each_pair's_order": {"agree": 0, "disagree": 0, "too_close_to_tell": 1}}, "r²SCAN against r²SCAN+rVV10": {"on_each_member's_sign": {"agree": 2, "disagree": 0}, "on_each_pair's_order": {"agree": 1, "disagree": 0}, "mean_difference": 0.135, "mean_absolute_difference_as_percent_of_the_mean_size": 14.4, "mean_absolute_difference_in_changes_between_members_as_percent_of_their_mean_size": 5.9}, "rev-vdW-DF2 against r²SCAN+rVV10": {"on_each_member's_sign": {"agree": 2, "disagree": 0}, "on_each_pair's_order": {"agree": 1, "disagree": 0}, "mean_difference": 0.08, "mean_absolute_difference_as_percent_of_the_mean_size": 8.6, "mean_absolute_difference_in_changes_between_members_as_percent_of_their_mean_size": 11.8}, "PBE0-D3(BJ) against r²SCAN+rVV10": {"on_each_member's_sign": {"agree": 2, "disagree": 0}, "on_each_pair's_order": {"agree": 0, "disagree": 0, "too_close_to_tell": 1}, "mean_difference": -0.05, "mean_absolute_difference_as_percent_of_the_mean_size": 5.3, "mean_absolute_difference_in_changes_between_members_as_percent_of_their_mean_size": 58.8}}}, {"quantity": "the barrier at the bond with the lowest top, in eV", "methods_and_checks": ["Plane-wave PAW DFT in VASP 6.6.1, at Γ, in periodic amorphous cells with no surface, which a learned potential quenched or annealed and DFT relaxed. The learned potential PET-MAD searched the bonds, and r²SCAN+rVV10 repeated a few. The other methods are single points at its structures. A molecule H–Y splits across a bond M–X, to give M–Y and X–H. It reacts, with no second one to help it, and energies have no zero-point term. A top is a path's highest saddle, and its barrier counts from the lowest minimum found before it, inside the film. A lowest value is among the few bonds that DFT repeated, and a typical one is a mean over about three near the potential's median. Energies over the free gas include the strain of making room in a cell of fixed volume, which a surface would spare, and which can outweigh the bonds' own energies in a dense film or for a large molecule. At a metal, Y usually ends among several cations, of which M is only one and needn't be the nearest, so a film's different bonds can give much the same products. In a silicate X may have no second Si, so that the reaction there cuts no bridge between two Si. These reactions missed our thin check against measurements: the lowest energies of reaction were about 1.1 eV (530%) too low, the measured ones lay between our lowest and typical ones, and one of three orders was wrong. In small molecules all four functionals put such tops about 0.2 eV (15%) under CCSD(T)'s, so their agreement doesn't bound the error. A typical value is also unsure by about 0.2 eV (11 to 27%), from the choice of bonds. In films with a metal, a harder search moved values by up to 0.4 eV (about half their size), and a large molecule's typical ones by far more."], "members": [{"member": "amorphous ZrO₂", "note": "M and X stay bonded. The path's own end is only 0.05 eV under its top, so the way on to the products' lowest form may pass higher.", "r²SCAN+rVV10": 0.37, "r²SCAN": 0.38, "rev-vdW-DF2": 0.37, "PBE0-D3(BJ)": 0.41}, {"member": "amorphous Zr₂Al₂O₇", "r²SCAN+rVV10": 0.39, "r²SCAN": 0.4, "rev-vdW-DF2": 0.39, "PBE0-D3(BJ)": 0.39}], "agreement": {"margin": 0.1, "all methods": {"on_each_member's_sign": {"agree": 2, "disagree": 0}, "on_each_pair's_order": {"agree": 0, "disagree": 0, "too_close_to_tell": 1}}, "r²SCAN against r²SCAN+rVV10": {"on_each_member's_sign": {"agree": 2, "disagree": 0}, "on_each_pair's_order": {"agree": 0, "disagree": 0, "too_close_to_tell": 1}, "mean_difference": 0.01, "mean_absolute_difference_as_percent_of_the_mean_size": 2.6, "mean_absolute_difference_in_changes_between_members_as_percent_of_their_mean_size": null}, "rev-vdW-DF2 against r²SCAN+rVV10": {"on_each_member's_sign": {"agree": 2, "disagree": 0}, "on_each_pair's_order": {"agree": 0, "disagree": 0, "too_close_to_tell": 1}, "mean_difference": 0.0, "mean_absolute_difference_as_percent_of_the_mean_size": 0.0, "mean_absolute_difference_in_changes_between_members_as_percent_of_their_mean_size": null}, "PBE0-D3(BJ) against r²SCAN+rVV10": {"on_each_member's_sign": {"agree": 2, "disagree": 0}, "on_each_pair's_order": {"agree": 0, "disagree": 0, "too_close_to_tell": 1}, "mean_difference": 0.02, "mean_absolute_difference_as_percent_of_the_mean_size": 5.3, "mean_absolute_difference_in_changes_between_members_as_percent_of_their_mean_size": null}}}, {"quantity": "the lowest energy of reaction, in eV", "methods_and_checks": ["Plane-wave PAW DFT in VASP 6.6.1, at Γ, in periodic amorphous cells with no surface, which a learned potential quenched or annealed and DFT relaxed. The learned potential PET-MAD searched the bonds, and r²SCAN+rVV10 repeated a few. The other methods are single points at its structures. A molecule H–Y splits across a bond M–X, to give M–Y and X–H. It reacts, with no second one to help it, and energies have no zero-point term. A top is a path's highest saddle, and its barrier counts from the lowest minimum found before it, inside the film. A lowest value is among the few bonds that DFT repeated, and a typical one is a mean over about three near the potential's median. Energies over the free gas include the strain of making room in a cell of fixed volume, which a surface would spare, and which can outweigh the bonds' own energies in a dense film or for a large molecule. At a metal, Y usually ends among several cations, of which M is only one and needn't be the nearest, so a film's different bonds can give much the same products. In a silicate X may have no second Si, so that the reaction there cuts no bridge between two Si. These reactions missed our thin check against measurements: the lowest energies of reaction were about 1.1 eV (530%) too low, the measured ones lay between our lowest and typical ones, and one of three orders was wrong. In small molecules all four functionals put such tops about 0.2 eV (15%) under CCSD(T)'s, so their agreement doesn't bound the error. A typical value is also unsure by about 0.2 eV (11 to 27%), from the choice of bonds. In films with a metal, a harder search moved values by up to 0.4 eV (about half their size), and a large molecule's typical ones by far more."], "members": [{"member": "amorphous ZrO₂", "note": "M and X stay bonded. With the gas taken from the path's start, the film relaxes to a form 0.16 eV over its first, so energies over the bare film may be too high by as much, and the barrier off by as much.", "r²SCAN+rVV10": 0.39, "r²SCAN": 0.52, "rev-vdW-DF2": 0.5, "PBE0-D3(BJ)": 0.18}, {"member": "amorphous Zr₂Al₂O₇", "note": "M and X stay bonded.", "r²SCAN+rVV10": 0.53, "r²SCAN": 0.66, "rev-vdW-DF2": 0.62, "PBE0-D3(BJ)": 0.4}], "agreement": {"margin": 0.1, "all methods": {"on_each_member's_sign": {"agree": 2, "disagree": 0}, "on_each_pair's_order": {"agree": 1, "disagree": 0}}, "r²SCAN against r²SCAN+rVV10": {"on_each_member's_sign": {"agree": 2, "disagree": 0}, "on_each_pair's_order": {"agree": 1, "disagree": 0}, "mean_difference": 0.13, "mean_absolute_difference_as_percent_of_the_mean_size": 28.3, "mean_absolute_difference_in_changes_between_members_as_percent_of_their_mean_size": 0.0}, "rev-vdW-DF2 against r²SCAN+rVV10": {"on_each_member's_sign": {"agree": 2, "disagree": 0}, "on_each_pair's_order": {"agree": 1, "disagree": 0}, "mean_difference": 0.1, "mean_absolute_difference_as_percent_of_the_mean_size": 21.7, "mean_absolute_difference_in_changes_between_members_as_percent_of_their_mean_size": 14.3}, "PBE0-D3(BJ) against r²SCAN+rVV10": {"on_each_member's_sign": {"agree": 2, "disagree": 0}, "on_each_pair's_order": {"agree": 1, "disagree": 0}, "mean_difference": -0.17, "mean_absolute_difference_as_percent_of_the_mean_size": 37.0, "mean_absolute_difference_in_changes_between_members_as_percent_of_their_mean_size": 57.1}}}, {"quantity": "a typical top over the free gas, in eV", "methods_and_checks": ["Plane-wave PAW DFT in VASP 6.6.1, at Γ, in periodic amorphous cells with no surface, which a learned potential quenched or annealed and DFT relaxed. The learned potential PET-MAD searched the bonds, and r²SCAN+rVV10 repeated a few. The other methods are single points at its structures. A molecule H–Y splits across a bond M–X, to give M–Y and X–H. It reacts, with no second one to help it, and energies have no zero-point term. A top is a path's highest saddle, and its barrier counts from the lowest minimum found before it, inside the film. A lowest value is among the few bonds that DFT repeated, and a typical one is a mean over about three near the potential's median. Energies over the free gas include the strain of making room in a cell of fixed volume, which a surface would spare, and which can outweigh the bonds' own energies in a dense film or for a large molecule. At a metal, Y usually ends among several cations, of which M is only one and needn't be the nearest, so a film's different bonds can give much the same products. In a silicate X may have no second Si, so that the reaction there cuts no bridge between two Si. These reactions missed our thin check against measurements: the lowest energies of reaction were about 1.1 eV (530%) too low, the measured ones lay between our lowest and typical ones, and one of three orders was wrong. In small molecules all four functionals put such tops about 0.2 eV (15%) under CCSD(T)'s, so their agreement doesn't bound the error. A typical value is also unsure by about 0.2 eV (11 to 27%), from the choice of bonds. In films with a metal, a harder search moved values by up to 0.4 eV (about half their size), and a large molecule's typical ones by far more."], "members": [{"member": "amorphous ZrO₂", "note": "It's over 3 bonds. M and X stay bonded at 3 of them.", "r²SCAN+rVV10": 2.24, "r²SCAN": 2.37, "rev-vdW-DF2": 2.27, "PBE0-D3(BJ)": 2.1}, {"member": "amorphous Zr₂Al₂O₇", "note": "It's over 3 bonds. M and X stay bonded at 3 of them. A doubt at one of them: The path's own end is only 0.06 eV under its top, so the way on to the products' lowest form may pass higher.", "r²SCAN+rVV10": 2.38, "r²SCAN": 2.49, "rev-vdW-DF2": 2.44, "PBE0-D3(BJ)": 2.21}], "agreement": {"margin": 0.1, "all methods": {"on_each_member's_sign": {"agree": 2, "disagree": 0}, "on_each_pair's_order": {"agree": 1, "disagree": 0}}, "r²SCAN against r²SCAN+rVV10": {"on_each_member's_sign": {"agree": 2, "disagree": 0}, "on_each_pair's_order": {"agree": 1, "disagree": 0}, "mean_difference": 0.12, "mean_absolute_difference_as_percent_of_the_mean_size": 5.2, "mean_absolute_difference_in_changes_between_members_as_percent_of_their_mean_size": 14.3}, "rev-vdW-DF2 against r²SCAN+rVV10": {"on_each_member's_sign": {"agree": 2, "disagree": 0}, "on_each_pair's_order": {"agree": 1, "disagree": 0}, "mean_difference": 0.045, "mean_absolute_difference_as_percent_of_the_mean_size": 1.9, "mean_absolute_difference_in_changes_between_members_as_percent_of_their_mean_size": 21.4}, "PBE0-D3(BJ) against r²SCAN+rVV10": {"on_each_member's_sign": {"agree": 2, "disagree": 0}, "on_each_pair's_order": {"agree": 1, "disagree": 0}, "mean_difference": -0.155, "mean_absolute_difference_as_percent_of_the_mean_size": 6.7, "mean_absolute_difference_in_changes_between_members_as_percent_of_their_mean_size": 21.4}}}, {"quantity": "a typical energy of reaction, in eV", "methods_and_checks": ["Plane-wave PAW DFT in VASP 6.6.1, at Γ, in periodic amorphous cells with no surface, which a learned potential quenched or annealed and DFT relaxed. The learned potential PET-MAD searched the bonds, and r²SCAN+rVV10 repeated a few. The other methods are single points at its structures. A molecule H–Y splits across a bond M–X, to give M–Y and X–H. It reacts, with no second one to help it, and energies have no zero-point term. A top is a path's highest saddle, and its barrier counts from the lowest minimum found before it, inside the film. A lowest value is among the few bonds that DFT repeated, and a typical one is a mean over about three near the potential's median. Energies over the free gas include the strain of making room in a cell of fixed volume, which a surface would spare, and which can outweigh the bonds' own energies in a dense film or for a large molecule. At a metal, Y usually ends among several cations, of which M is only one and needn't be the nearest, so a film's different bonds can give much the same products. In a silicate X may have no second Si, so that the reaction there cuts no bridge between two Si. These reactions missed our thin check against measurements: the lowest energies of reaction were about 1.1 eV (530%) too low, the measured ones lay between our lowest and typical ones, and one of three orders was wrong. In small molecules all four functionals put such tops about 0.2 eV (15%) under CCSD(T)'s, so their agreement doesn't bound the error. A typical value is also unsure by about 0.2 eV (11 to 27%), from the choice of bonds. In films with a metal, a harder search moved values by up to 0.4 eV (about half their size), and a large molecule's typical ones by far more."], "members": [{"member": "amorphous ZrO₂", "note": "It's over 3 bonds. M and X stay bonded at 3 of them.", "r²SCAN+rVV10": 1.45, "r²SCAN": 1.59, "rev-vdW-DF2": 1.51, "PBE0-D3(BJ)": 1.28}, {"member": "amorphous Zr₂Al₂O₇", "note": "It's over 3 bonds. M and X stay bonded at 3 of them.", "r²SCAN+rVV10": 1.81, "r²SCAN": 1.93, "rev-vdW-DF2": 1.9, "PBE0-D3(BJ)": 1.61}], "agreement": {"margin": 0.1, "all methods": {"on_each_member's_sign": {"agree": 2, "disagree": 0}, "on_each_pair's_order": {"agree": 1, "disagree": 0}}, "r²SCAN against r²SCAN+rVV10": {"on_each_member's_sign": {"agree": 2, "disagree": 0}, "on_each_pair's_order": {"agree": 1, "disagree": 0}, "mean_difference": 0.13, "mean_absolute_difference_as_percent_of_the_mean_size": 8.0, "mean_absolute_difference_in_changes_between_members_as_percent_of_their_mean_size": 5.6}, "rev-vdW-DF2 against r²SCAN+rVV10": {"on_each_member's_sign": {"agree": 2, "disagree": 0}, "on_each_pair's_order": {"agree": 1, "disagree": 0}, "mean_difference": 0.075, "mean_absolute_difference_as_percent_of_the_mean_size": 4.6, "mean_absolute_difference_in_changes_between_members_as_percent_of_their_mean_size": 8.3}, "PBE0-D3(BJ) against r²SCAN+rVV10": {"on_each_member's_sign": {"agree": 2, "disagree": 0}, "on_each_pair's_order": {"agree": 1, "disagree": 0}, "mean_difference": -0.185, "mean_absolute_difference_as_percent_of_the_mean_size": 11.3, "mean_absolute_difference_in_changes_between_members_as_percent_of_their_mean_size": 8.3}}}]}